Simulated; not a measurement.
{"formula": "MgZn2P2", "space_group": "P-3m1", "property": "refractive index and optical absorption", "method": {"name": "r²SCAN by independent particles, moved to HSE06's gap, without excitons, local fields, phonons or spin–orbit coupling", "program": "dft", "known_error": "In our tests on 54 crystals with direct gaps over 1.2 eV, it missed the refractive index measured below the gap by 3% on average, while Abbe numbers were about a quarter too high, and absorption near the edge was often only half the measured."}, "notes": ["The onsets share the error of HSE06's gap. In our tests on 150 semiconductors to which it gave 1 to 4 eV, HSE06 missed the measured gap by 0.3 eV on average, and was up to about 1 eV too narrow in ionic ones."], "values": {"refractive_index_at_long_wavelengths": 3.18, "electronic_permittivity": 10.1, "refractive_index_at_589_nm": 3.56, "refractive_index_at_589_nm_by_polarisation": {"across c": 3.55, "along c": 3.59}, "birefringence_at_long_wavelengths": 0.031, "birefringence_at_589_nm": 0.042, "abbe_number": null, "onset_of_direct_absorption_at_1_per_μm_eV": 2.75, "onset_above_band_gap_eV": 1.5, "onset_of_direct_absorption_at_10_per_μm_eV": 2.86, "direct_absorption_at_589_nm_per_μm": 0, "efficiency_of_an_ideal_solar_cell_0.5_μm_thick_by_direct_absorption_percent": 3.4}, "structure": {"cell": {"a": 3.922, "c": 6.484}, "sites": [["Mg", "1a", 0, 0, 0], ["Zn", "2d", "1/3", "2/3", 0.3675], ["P", "2d", "1/3", "2/3", 0.7562]], "relaxed_in": "r²SCAN", "starting_structure": "a calculated one, made by putting other elements into a structure from the Materials Project or the Crystallography Open Database and relaxing it with the learned potential PET-OMat"}, "ground_state": {"method": "r²SCAN", "program": "dft", "energy_above_hull_meV_per_atom": 0, "magnetic_order": "none"}, "notes_on_the_results": {"notes": ["Every transition is moved up by 0.44 eV, which makes the least direct gap 2.16 eV, as in HSE06. The band gap in HSE06 is 1.24 eV, and without phonons nothing is absorbed between the two.", "The transition across r²SCAN's least direct gap, at Γ, is forbidden or nearly so: its Kane energy 2|p|²/m is under 0.01 eV. The first transition at that point whose mean Kane energy is 1 eV or more lies 0.65 eV higher.", "Direct absorption that is under 1 per μm, but can still matter in a thick piece, begins at the least direct gap of 2.16 eV.", "The polarisations' onsets lie close together: their spread, from where one reaches 1 per μm to where all do, is 0.04 eV.", "Up to 9 eV, the mean ε₂, smoothed, has a peak of 27 at 4.6 eV.", "The mean index rises by 0.4001 from 656 to 486 nm, for an Abbe number of 6.4, which doesn't count, since the crystal absorbs at or near those wavelengths.", "Sunlight (AM1.5G) offers 37.9 mA/cm² above the band gap of 1.24 eV, of which a film 500 nm thick on a mirror, with no reflection at its front, absorbs 4.1 by direct transitions. With only the radiative loss of a perfect absorber with that gap, a film's efficiency would be 3.4%. With so indirect a gap a real film also absorbs with a phonon's help, as silicon does, and could be far more efficient.", "The remaining notes are on the crystal's structure and ground state.", "At its size, the gap in r²SCAN is typically 20 to 40% too narrow, by our tests, and can be under half the real one."]}, "run_times": {"this_property": ["HSE06 single point with band energies (5 atoms, 240 k-points, bands at 4 k-points): 12 s on 16 vCPUs (AMD EPYC).", "r²SCAN single point with independent-particle optics, 2 runs (5 atoms, 240 k-points): 5 s (1 k-point for the optics, 9 empty bands) and 35 s (19 empty bands) on 4 vCPUs (AMD EPYC).", "Together these used 5.9 vCPU-minutes."]}}